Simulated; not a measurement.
{"material": "amorphous Al₇₄P₁₆Si₁₀ oxide", "family": "silicate glasses and oxynitrides", "design": {"base": "Al", "second": "P", "second_percent": 16, "third": "Si", "third_percent": 10, "fourth": null, "fourth_percent": 0, "nitrogen": 0}, "nominal_atomic_percent": {"Al": 27.31, "O": 63.1, "P": 5.9, "Si": 3.69}, "method": "One cell of this glass, which learned potentials quenched from the melt and DFT then relaxed. One cell's values scatter about the glass's. Springs kept the hot anions from pairing. So fast a quench leaves more disorder than a real glass has, and the composition may really crystallise or unmix. VASP then calculated the cells in r²SCAN+rVV10 at one k-point, without spin. A cell counts as relaxed if no force is over 0.15 eV/Å. A learned potential proposes how the ions follow a strain or a field, and directions in which it slides are pinned. That can leave one cell's modulus a fifth too high. The moduli are Voigt's averages, an upper bound. Neighbours are counted within 1.32 times the cation's usual distance to its three nearest anions, and their means are over the cations. The mean bond length averages each kind of bond's median. The formation energy is from the elements' crystals and molecules, whose runs had their own cutoff and k-meshes, with no correction. The electrons' responses are plain r²SCAN's. The spectrum is of independent electrons on a finer mesh, with the empty bands raised by HSE06's shift. Tauc's line is fitted where α is 30,000 to 200,000 per cm, and no gap is given where it ends well below the cells' lowest transitions. The index is at 633 nm, from ε∞ in a finite field, with that spectrum's dispersion.", "check_against_measurements": {"summary": "Against measurements on dense films and bulk glasses of oxides and oxynitrides, this method's mean error, and its root-mean-square error in a change, were: density 1% low and 5% (45 cases); Young's modulus 18% low and 21% (29 cases); index 1% high and 3% (34 cases); dielectric constant κ 3% low and 37% (76 cases); Tauc gap 13% low and 23% (31 cases, and 1 with no value). Over amorphous materials of all sorts, they were 1% high and 2% for 50 bond lengths, and 1% high and 13% for 53 coordination numbers. No formation energy or thermal conductivity was compared.", "properties": {"density": {"bar": "met", "least_change_taken_as_resolved": "12%"}, "Young's modulus": {"bar": "missed, with an error in a change of 21% (23% among films), against a bar of 11% and 64% for predicting no change", "least_change_taken_as_resolved": "26%"}, "refractive index": {"bar": "missed, with an error in a change of 4.1% among films, against a bar of 3.5% and 19% for predicting no change", "least_change_taken_as_resolved": "7%"}, "dielectric constant κ": {"bar": "missed, with an error in a change of 37% (45% among films), against a bar of 15% and 90% for predicting no change", "least_change_taken_as_resolved": "45%"}, "Tauc gap": {"bar": "missed, with an error in a change of 23%, against a bar of 9% and 39% for predicting no change", "least_change_taken_as_resolved": "26%"}, "mean bond length": {"bar": "missed, with an error in a change of 2.7% among films, against a bar of 2% and 22% for predicting no change", "least_change_taken_as_resolved": "4%"}, "mean coordination number": {"bar": "missed, with an error in a change of 13% (15% among films), against a bar of 10% and 69% for predicting no change", "least_change_taken_as_resolved": "17%"}}}, "atoms_in_the_cell": {"Al": 28, "O": 65, "P": 6, "Si": 4}, "density_g_per_cm3": 2.991, "youngs_modulus_gpa": 117.954, "mean_coordination": 4.368, "mean_bond_length_angstrom": 1.751, "formation_energy_ev_per_atom": -3.042, "static_dielectric_constant": 6.761, "refractive_index": 1.627, "tauc_gap_ev": 6.234, "bulk_modulus_gpa": 91.81, "shear_modulus_gpa": 45.865, "electronic_dielectric_constant": 2.612, "hse06_gap_between_levels_at_gamma_ev": 5.795, "failures": [], "structure_from_the_learned_potential": {"cubic_cell_side_angstrom": 10.505, "positions_angstrom": {"Al": [[6.321, 3.217, 1.965], [1.103, 8.091, 6.997], [5.956, 3.554, 5.001], [7.462, 0.336, 8.528], [3.414, 0.591, 9.593], [0.275, 9.123, 2.394], [2.93, 3.516, 8.263], [5.883, 0.957, 4.031], [3.507, 2.32, 5.327], [5.799, 7.464, 1.02], [9.417, 4.024, 1.743], [3.078, 2.812, 0.803], [9.639, 0.018, 6.084], [7.523, 8.686, 3.502], [0.728, 2.668, 6.725], [8.866, 7.292, 6.278], [2.843, 7.869, 2.413], [4.465, 6.135, 9.062], [3.349, 5.373, 4.345], [8.32, 10.386, 0.657], [7.925, 3.054, 9.862], [6.875, 9.259, 6.264], [4.475, 9.311, 7.769], [4.25, 5.025, 1.527], [2.546, 8.236, 9.751], [10.01, 6.597, 3.016], [0.587, 9.843, 9.871], [1.375, 5.633, 0.476]], "O": [[6.719, 9.996, 4.46], [1.601, 5.14, 4.471], [7.659, 1.217, 10.09], [6.544, 5.241, 4.662], [3.38, 0.066, 7.978], [0.416, 5.634, 9.472], [6.399, 3.23, 9.063], [6.069, 9.971, 7.898], [9.921, 6.281, 4.922], [10.497, 4.104, 6.028], [5.148, 1.719, 5.408], [0.352, 1.042, 6.608], [2.429, 2.932, 6.562], [4.543, 3.394, 7.506], [2.216, 1.654, 1.682], [8.348, 9.56, 9.466], [6.851, 9.571, 1.485], [2.586, 1.246, 4.294], [0.338, 0.445, 3.08], [2.114, 9.63, 2.435], [0.067, 5.412, 1.689], [3.836, 6.503, 5.594], [9.148, 2.55, 8.6], [2.595, 8.6, 6.231], [5.004, 8.626, 6.162], [8.582, 0.825, 2.173], [3.719, 8.436, 3.986], [1.046, 8.484, 8.724], [9.061, 0.915, 4.609], [10.092, 9.611, 0.793], [8.52, 5.454, 2.829], [10.112, 8.726, 6.288], [6.014, 4.952, 2.198], [9.31, 6.024, 7.533], [5.8, 5.476, 8.105], [3.6, 6.139, 2.784], [2.574, 4.464, 1.002], [4.48, 8.592, 1.463], [9.842, 2.812, 3.05], [8.533, 4.809, 9.629], [4.698, 3.209, 1.316], [1.19, 6.337, 6.633], [2.305, 9.89, 10.323], [6.783, 3.643, 6.607], [10.329, 3.056, 0.275], [4.164, 3.852, 4.562], [6.606, 2.568, 3.572], [7.648, 7.956, 7.52], [8.106, 0.066, 6.884], [6.629, 7.29, 2.685], [9.197, 8.333, 2.937], [0.324, 0.976, 9.459], [1.028, 7.566, 2.926], [2.194, 7.228, 0.625], [3.064, 5.14, 8.9], [4.935, 0.541, 2.626], [0.97, 3.176, 8.483], [6.534, 7.728, 9.984], [7.848, 3.354, 1.122], [3.095, 2.316, 9.639], [3.95, 7.862, 8.747], [4.874, 0.266, 0.002], [9.067, 7.194, 9.686], [4.829, 6.139, 0.306], [7.705, 7.962, 5.144]], "P": [[0.579, 5.426, 5.569], [10.458, 2.441, 9.39], [3.764, 8.013, 5.415], [5.913, 3.963, 7.814], [9.525, 1.34, 3.239], [9.477, 5.829, 9.044]], "Si": [[6.966, 5.748, 3.235], [7.805, 8.065, 9.124], [5.237, 10.084, 1.39], [2.072, 0.68, 2.912]]}}, "structure_relaxed_by_dft": {"cubic_cell_side_angstrom": 10.514, "positions_angstrom": {"Al": [[6.324, 3.224, 1.958], [1.101, 8.113, 6.999], [5.96, 3.549, 5.008], [7.468, 0.332, 8.53], [3.428, 0.586, 9.595], [0.274, 9.127, 2.4], [2.934, 3.504, 8.267], [5.888, 0.955, 4.029], [3.512, 2.316, 5.337], [5.799, 7.448, 1.019], [9.425, 4.031, 1.754], [3.074, 2.817, 0.798], [9.646, 0.025, 6.081], [7.524, 8.693, 3.496], [0.728, 2.674, 6.734], [8.873, 7.298, 6.284], [2.846, 7.877, 2.417], [4.459, 6.132, 9.059], [3.354, 5.374, 4.349], [8.333, 10.396, 0.657], [7.938, 3.065, 9.87], [6.879, 9.26, 6.258], [4.486, 9.311, 7.779], [4.245, 5.03, 1.523], [2.542, 8.235, 9.759], [10.014, 6.607, 3.024], [0.591, 9.86, 9.885], [1.361, 5.644, 0.492]], "O": [[6.723, 10.002, 4.463], [1.607, 5.156, 4.489], [7.677, 1.223, 10.092], [6.53, 5.239, 4.663], [3.399, 0.07, 7.975], [0.412, 5.644, 9.493], [6.414, 3.248, 9.073], [6.08, 9.966, 7.905], [9.928, 6.285, 4.929], [0.004, 4.123, 6.053], [5.158, 1.722, 5.409], [0.354, 1.044, 6.611], [2.431, 2.939, 6.565], [4.553, 3.361, 7.527], [2.218, 1.66, 1.685], [8.352, 9.569, 9.476], [6.867, 9.584, 1.498], [2.592, 1.245, 4.298], [0.337, 0.447, 3.084], [2.118, 9.637, 2.433], [0.064, 5.419, 1.703], [3.839, 6.51, 5.592], [9.17, 2.569, 8.615], [2.595, 8.603, 6.229], [5.002, 8.632, 6.166], [8.594, 0.83, 2.172], [3.721, 8.44, 3.989], [1.043, 8.501, 8.729], [9.068, 0.927, 4.609], [10.102, 9.623, 0.797], [8.522, 5.46, 2.838], [10.118, 8.741, 6.284], [6.015, 4.961, 2.192], [9.324, 6.041, 7.546], [5.791, 5.47, 8.1], [3.598, 6.141, 2.783], [2.571, 4.473, 0.989], [4.488, 8.586, 1.467], [9.855, 2.811, 3.05], [8.543, 4.818, 9.632], [4.693, 3.217, 1.318], [1.184, 6.361, 6.641], [2.315, 9.896, 10.321], [6.784, 3.64, 6.614], [10.351, 3.079, 0.278], [4.164, 3.852, 4.576], [6.6, 2.569, 3.564], [7.656, 7.958, 7.527], [8.12, 0.058, 6.89], [6.629, 7.298, 2.685], [9.204, 8.338, 2.939], [0.32, 0.986, 9.492], [1.031, 7.574, 2.938], [2.189, 7.236, 0.629], [3.065, 5.135, 8.877], [4.935, 0.53, 2.629], [0.984, 3.166, 8.496], [6.538, 7.737, 10.002], [7.858, 3.366, 1.122], [3.099, 2.308, 9.648], [3.949, 7.864, 8.755], [4.885, 0.252, 10.512], [9.071, 7.201, 9.699], [4.822, 6.135, 0.292], [7.713, 7.963, 5.143]], "P": [[0.582, 5.444, 5.581], [10.473, 2.451, 9.409], [3.765, 8.02, 5.418], [5.913, 3.956, 7.821], [9.534, 1.342, 3.237], [9.485, 5.841, 9.055]], "Si": [[6.965, 5.756, 3.24], [7.807, 8.073, 9.133], [5.249, 10.08, 1.392], [2.073, 0.679, 2.913]]}}, "run_times": ["melt and quench on the learned potential PET-MAD-S 1.6 (with VASP's single points, to correct its pressure), 6 runs (100 to 103 atoms): 5,012 to 8,479 s each on 4 vCPUs (AMD EPYC).", "r²SCAN+rVV10 relaxation in VASP, 6 runs (100 to 103 atoms): 224 to 359 s each on 16 vCPUs (AMD EPYC, Intel Xeon).", "r²SCAN response to a field in VASP, 4 runs (100 to 103 atoms): 802 to 1,110 s each on 16 vCPUs (AMD EPYC).", "r²SCAN+rVV10 force constants in VASP, 4 runs (100 to 103 atoms): 434 to 740 s each on 16 vCPUs (AMD EPYC, Intel Xeon).", "r²SCAN+rVV10 elastic constants in VASP, 6 runs (100 to 103 atoms): 522 to 833 s each on 16 vCPUs (AMD EPYC, Intel Xeon).", "HSE06 levels in VASP, 4 runs (100 to 103 atoms): 85 to 148 s each on 16 vCPUs (AMD EPYC, Intel Xeon).", "r²SCAN optical spectrum in VASP, 4 runs (100 to 103 atoms): 532 to 639 s each on 16 vCPUs (AMD EPYC, Intel Xeon)."]}